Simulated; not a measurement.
{"formula": "CeU4O10", "space_group": "R-3m", "property": "magnetic ground state among collinear orders", "method": {"name": "r²SCAN+U (U = 1 eV on Ce and 1 eV on uranium)", "program": "dft", "known_error": "On oxides and halides of Ce and uranium we have tested it on only two measured magnets, which are too few to give its error. Its competing phases and elements may have used any of our builds. Put on one zero, their energies agreed within 0.13 meV per atom in nine of ten, but about one magnetic run in fifty ended in another state."}, "notes": ["The moments are spins alone, and a site's is that within a sphere whose radius is about 0.4 of its atom's shortest bond.", "A label such as U1 counts that element's sites, in the structure's order.", "The values with spin–orbit coupling rest on a further run, with no atom moved and the spins started along c. All the others leave it out. A small change in Ce's spin doesn't show that the coupling matters little.", "The polarisation is averaged over about 0.1 eV.", "The moments on uranium are the spins alone, without the orbital moment, which opposes the spin and is usually as large or larger. The real moments on uranium, and their order, may be quite different, or they may vanish."], "caution": "Some of these results are doubtful; see the notes after them.", "values": {"magnetic_order": "ferromagnetic", "kind_of_order_is_decided_in_this_method": false, "net_moment_μB_per_formula_unit": 8.0, "magnetisation_T": 0.45, "site_moments_μB": {"Ce": 0.61, "U1": 1.67, "U2": 1.5, "O1": -0.03, "O3": -0.04, "O4": -0.04}, "spin_polarisation_at_fermi_level_percent": 100, "whole_band_gap_of_the_insulating_spin_eV": 4.17, "with_spin_orbit": {"sizes_of_spin_moments_μB": {"Ce": 0.61, "U": {"from": 1.39, "to": 1.57}}, "net_spin_moment_μB_per_formula_unit": 7.6}, "without_it_on_the_same_k_points": {"sizes_of_spin_moments_μB": {"Ce": 0.61, "U": {"from": 1.49, "to": 1.67}}, "net_spin_moment_μB_per_formula_unit": 8.0}, "list_of_orders": [{"order": "parallel spins", "energy_meV_per_magnetic_atom": 0}, {"order": "spins opposed in all of the U1–U1 pairs at 3.83 Å, none of the U1–U2 pairs at 3.83 Å and none of the U2–U2 pairs at 6.62 Å", "energy_meV_per_magnetic_atom": 2.3}, {"order": "spins opposed in all of the U1–U1 pairs at 3.83 Å, none of the U1–U2 pairs at 3.83 Å and all of the U2–U2 pairs at 6.62 Å", "energy_meV_per_magnetic_atom": 5.7}]}, "structure": {"cell": {"a": 3.901, "c": 46.688}, "sites": [["Ce", "3a", 0, 0, 0], ["U", "6c", 0, 0, 0.2], ["U", "6c", 0, 0, 0.4001], ["O", "6c", 0, 0, 0.0526], ["O", "6c", 0, 0, 0.1503], ["O", "6c", 0, 0, 0.2491], ["O", "6c", 0, 0, 0.3524], ["O", "6c", 0, 0, 0.4501]], "relaxed_in": "r²SCAN+U (U = 1 eV on Ce and 1 eV on uranium)", "starting_structure": "a calculated one from the Alexandria database"}, "ground_state": {"method": "r²SCAN+U", "program": "dft", "energy_above_hull_meV_per_atom": 13}, "notes_on_the_results": {"notes": ["By their coarse meshes of k-points, the list's energies can be several meV off.", "The magnetic order is undecided, since the lowest states are too close to rank with confidence. One of them has opposed spins and no net moment, and the values are for another.", "This is the lowest state found from 21 collinear starts. The list's distances and energies, per Ce or U atom, are from rougher runs with fewer k-points, on the structure relaxed from parallel spins. With the two compared states relaxed and with the full k-points, the best other state lies 3.1 meV per Ce or U atom higher. The list leaves out further states, from +5.8 up.", "An order of the f orbitals strains the crystal by up to 0.2% and shifts atoms by up to 0.04 Å, which is averaged out in the structure that is given. Before that averaging, U1 has 8 O at 2.29 to 2.41 Å; U2 has 8 O at 2.23 to 2.40 Å.", "The electrons with a U may settle in several states, and this is the lowest that a search found in this cell. The orbitals with a U have less symmetry than the starting structure, and the atoms were free to follow. The moment on Ce is the spin alone, without the orbital moment, which opposes the spin and is usually larger.", "The ground state's Fermi level lies about 0.6 eV below a gap of about 0.4 eV, with 1 hole between them for every 15 atoms. It is a half-metal, with its gap in the minority spin.", "The crystal comes out as a metal with its U, which suits insulators: a U favours moments, and an order of charges or orbitals that would open a gap can be missed."]}}